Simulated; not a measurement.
{"material": "amorphous SiO₂/largely crystalline HfO₂ with an oxide layer of 75% Y and 25% Mo", "family": "dipole layers between amorphous silica and largely crystalline hafnia", "design": {"dopant": "Y", "codopant": "Mo", "share": 25}, "added_cations_1e14_per_cm2": {"Mo": 1.81, "Y": 5.44}, "method": "Learned potentials made this structure. NEP89 quenched the two films, and PET-MAD relaxed them, and then, with every mass set to 25 u, melted the middle of the stack at 5000 K, held it at 3200 K for 4.5 ps, cooled it to 1400 K in 9 ps and then to 100 K, and relaxed it. r²SCAN at 500 eV (PAW, Γ point, dipole correction) then relaxed it for up to 12 steps, towards 0.12 eV/Å. Atoms tagged 0 stayed where the potentials put them, and those tagged 2 moved as one body. The undoped stacks' and crystalline oxides' values were calculated beforehand in the DFT code, with the same PAW files. A threshold shift is the vacuum step of a blank, which is the same stack with a layer of HfO₂, less this stack's.", "check_against_measurements": "This method missed its check: for six elements, differences between mean shifts were 0.32 V off, where 0.25 was allowed and predicting no change gives 0.44. That supports a large change's direction, and not its size. The other quantities are unchecked. No measured shift was compared for Mo. Measured with Y alone, in other stacks: −0.14 V for 0.1 nm of its oxide, and −0.22 V for 0.7 nm (Zheng et al., IEEE Transactions on Electron Devices, 2022).", "limits": "There is no silicon channel, gate metal or fixed charge, and the layer was put at the interface by hand. The potentials have no explicit long-range electrostatics. PET-MAD's energies favour large dipoles more than r²SCAN's do, so it probably exaggerates differences between layers. The slab's free faces can set its gap. The melt's height is fixed by an assumed volume for each oxide, which the added thickness mostly repeats.", "note": "This is one small glass. Its step scatters from glass to glass by 0.6 to 1.2 V, depending on the layer, so only the mean of many is a prediction. A state's shares are as the DFT code divides it among the atoms, and another division would give other shares.", "zero_of_the_shifts": "The blank only adds HfO₂ to HfO₂, which should shift nothing, yet its vacuum step lies 0.26 ± 0.05 V from that of the stack with no layer, for an unknown cause. So the zero of these shifts is unsure by about that much, and those from the blank were mostly more negative than the measured ones.", "threshold_shift_of_all_cells_V": {"mean": -0.419, "standard_error": 0.08, "cells": 128, "mean_from_the_stack_with_no_layer": -0.154}, "r2SCAN": {"vacuum_step_hafnia_less_silica_eV": -0.791, "slab_gap_eV": 2.797, "highest_filled_state_shares": {"O": 0.94, "Si": 0.0, "Hf": 0.03, "Mo": 0.0, "Y": 0.02}, "lowest_empty_state_shares": {"O": 0.4, "Si": 0.01, "Hf": 0.01, "Mo": 0.57, "Y": 0.02}, "threshold_shift_V": -0.826, "largest_force_left_eV_per_angstrom": 0.101, "dopants": {"Mo": {"effective_coordination_number": 3.86, "oxygen_bond_angstrom": 1.772, "share_of_its_oxygens_on_Si": 0.25, "share_of_its_oxygens_on_Hf": 0.25}, "Y": {"effective_coordination_number": 5.16, "oxygen_bond_angstrom": 2.242, "share_of_its_oxygens_on_Si": 0.42, "share_of_its_oxygens_on_Hf": 0.5}}, "Si_O_Si_bridges": 42, "oxygens_on_one_Si": 11, "O_O_bonds": 0}, "structure_from_the_learned_potentials": {"cell_angstrom": [10.5, 10.5, 30.0], "elements": "O O O O Si O Si O O O O O Si O O Si Si Si O Si Si O O O Si O Si O O Si O O O Si O O O O O Si Si O O Si O O O O O Si Si O O O O O O Si Si O Si O O O Si Si O O Si O O Si O O Hf Hf O O O O O O O O O Hf Hf O Hf O Hf Hf Hf Hf O O Hf O Hf O O O O O O O O Hf Hf O Hf Hf Hf O O O Hf O O O O O O Hf O Hf O O O O O O Hf Hf O O O Hf O O O O Hf Hf O Mo Y O O O O O O Mo O O O Y O Y O Y O O Y Y O", "tags": "10110000110111101011100100001110110111110001000101110100000011100101001011211212112221121211122221221211121222221122222121121111121221211112221211111111111111111111111", "positions_angstrom": [[3.62, 8.336, 10.519], [8.443, 6.073, 8.0], [6.381, 5.008, 12.508], [5.363, 10.16, 12.122], [9.724, 2.888, 8.482], [2.887, 0.908, 8.186], [4.263, 3.494, 7.154], [10.034, 6.24, 5.99], [0.901, 9.2, 10.207], [2.23, 5.477, 14.557], [4.219, 4.968, 6.487], [9.959, 6.549, 10.437], [3.639, 1.741, 9.417], [3.706, 5.277, 12.399], [1.965, 6.174, 10.191], [7.697, 0.242, 6.011], [3.45, 2.176, 12.457], [8.454, 5.959, 6.367], [7.144, 1.388, 11.27], [2.268, 4.835, 13.094], [4.988, 4.41, 13.012], [3.634, 6.554, 8.349], [2.22, 6.694, 6.184], [9.647, 0.962, 12.032], [1.938, 1.7, 7.1], [7.77, 4.581, 5.777], [6.352, 8.117, 6.271], [4.83, 7.526, 6.127], [7.792, 5.302, 10.38], [6.043, 0.322, 10.82], [8.551, 3.382, 11.956], [3.028, 2.708, 6.398], [8.912, 8.784, 9.114], [9.066, 5.632, 9.427], [8.655, 2.882, 7.294], [9.186, 1.982, 9.708], [3.811, 9.005, 13.996], [4.857, 2.939, 12.266], [2.898, 1.746, 10.946], [8.649, 1.938, 11.23], [7.491, 9.409, 8.654], [9.236, 10.458, 5.568], [0.541, 7.594, 8.085], [10.18, 0.81, 13.552], [6.641, 9.567, 5.539], [3.904, 3.24, 8.746], [10.012, 4.357, 9.116], [6.729, 9.632, 10.028], [6.643, 8.289, 7.854], [3.097, 7.139, 9.71], [7.86, 4.838, 11.924], [3.692, 0.938, 13.521], [7.672, 0.173, 7.645], [1.153, 7.496, 12.385], [0.144, 10.117, 7.852], [0.609, 8.67, 5.684], [5.844, 3.1, 6.983], [0.024, 8.908, 8.933], [0.727, 7.261, 6.485], [7.322, 1.73, 5.459], [0.796, 6.363, 11.338], [2.464, 3.174, 13.304], [4.847, 4.317, 14.595], [1.306, 0.767, 5.927], [0.179, 10.134, 6.222], [4.883, 10.202, 13.663], [0.671, 2.4, 7.9], [8.745, 5.752, 12.977], [3.73, 6.478, 6.751], [7.495, 7.1, 5.725], [5.02, 1.009, 9.775], [7.357, 3.101, 6.366], [7.448, 1.846, 20.659], [2.038, 5.612, 20.223], [7.275, 7.156, 24.113], [0.854, 3.82, 20.399], [4.466, 7.138, 19.061], [8.423, 1.906, 24.541], [2.367, 0.439, 19.202], [8.749, 3.657, 22.728], [4.84, 1.906, 20.785], [4.777, 8.964, 20.837], [3.173, 5.402, 24.538], [0.775, 3.653, 22.535], [0.736, 8.905, 24.493], [0.86, 0.012, 20.434], [8.819, 1.916, 19.157], [8.424, 8.904, 24.541], [6.21, 3.595, 20.409], [6.024, 3.658, 22.528], [3.496, 9.0, 19.033], [3.786, 1.835, 18.753], [0.892, 7.273, 20.28], [7.276, 3.656, 24.114], [3.179, 8.91, 24.537], [5.983, 8.907, 24.482], [4.615, 8.908, 23.008], [10.023, 3.714, 18.958], [9.867, 8.906, 23.019], [3.178, 1.906, 24.537], [7.202, 6.351, 15.382], [3.494, 3.656, 22.72], [7.318, 5.368, 20.831], [3.325, 5.553, 17.11], [3.469, 1.816, 16.764], [3.499, 7.157, 22.728], [4.923, 3.627, 18.746], [4.614, 1.908, 23.007], [7.278, 0.155, 24.114], [0.734, 1.908, 24.496], [9.866, 1.907, 23.02], [2.028, 3.655, 24.118], [6.182, 0.145, 20.37], [10.077, 8.85, 20.85], [8.748, 7.159, 22.722], [5.978, 5.407, 24.485], [2.028, 7.156, 24.118], [6.025, 7.155, 22.526], [0.777, 7.159, 22.534], [4.828, 5.292, 20.832], [3.498, 0.159, 22.721], [7.573, 3.681, 18.884], [4.874, 0.095, 18.821], [2.033, 0.156, 24.119], [9.1, 8.958, 16.863], [6.073, 7.164, 20.4], [10.022, 0.227, 19.002], [10.396, 1.945, 20.843], [9.971, 6.922, 18.73], [0.731, 5.41, 24.486], [7.376, 6.95, 18.852], [8.421, 5.409, 24.537], [4.612, 5.406, 23.01], [3.659, 5.217, 19.078], [5.982, 1.909, 24.481], [7.211, 8.91, 20.631], [10.071, 5.467, 20.886], [8.618, 5.374, 19.342], [7.461, 0.288, 18.578], [8.751, 0.156, 22.728], [0.777, 0.155, 22.538], [6.026, 0.155, 22.528], [0.194, 7.816, 16.907], [9.862, 5.409, 23.013], [1.653, 7.994, 18.397], [10.262, 2.37, 15.928], [2.089, 9.308, 11.98], [1.08, 0.021, 13.564], [5.932, 10.444, 14.825], [0.797, 3.666, 16.412], [0.774, 1.002, 16.327], [3.706, 9.031, 16.949], [10.011, 6.302, 15.749], [8.629, 5.607, 14.848], [8.813, 1.934, 16.987], [8.62, 3.935, 15.308], [10.489, 2.377, 14.098], [3.382, 7.288, 15.634], [2.126, 8.841, 20.662], [8.647, 8.895, 19.08], [2.439, 3.305, 19.306], [2.613, 10.436, 15.631], [0.958, 4.953, 12.153], [9.054, 0.396, 14.616], [3.15, 3.824, 15.843], [7.685, 0.052, 16.197], [1.531, 8.407, 15.611]]}, "structure_after_r2SCAN": {"cell_angstrom": [10.5, 10.5, 30.0], "elements": "O O O O Si O Si O O O O O Si O O Si Si Si O Si Si O O O Si O Si O O Si O O O Si O O O O O Si Si O O Si O O O O O Si Si O O O O O O Si Si O Si O O O Si Si O O Si O O Si O O Hf Hf O O O O O O O O O Hf Hf O Hf O Hf Hf Hf Hf O O Hf O Hf O O O O O O O O Hf Hf O Hf Hf Hf O O O Hf O O O O O O Hf O Hf O O O O O O Hf Hf O O O Hf O O O O Hf Hf O Mo Y O O O O O O Mo O O O Y O Y O Y O O Y Y O", "tags": "10110000110111101011100100001110110111110001000101110100000011100101001011211212112221121211122221221211121222221122222121121111121221211112221211111111111111111111111", "positions_angstrom": [[3.531, 8.306, 10.548], [8.443, 6.073, 8.0], [6.238, 4.82, 12.438], [5.309, 10.068, 12.126], [9.724, 2.888, 8.482], [2.887, 0.908, 8.186], [4.263, 3.494, 7.154], [10.034, 6.24, 5.99], [0.864, 9.189, 10.22], [2.026, 5.358, 14.434], [4.219, 4.968, 6.487], [9.87, 6.548, 10.424], [3.597, 1.748, 9.404], [3.578, 5.094, 12.322], [1.888, 6.152, 10.129], [7.697, 0.242, 6.011], [3.252, 2.08, 12.36], [8.454, 5.959, 6.367], [7.048, 1.387, 11.246], [2.117, 4.694, 12.99], [4.846, 4.245, 12.985], [3.634, 6.554, 8.349], [2.22, 6.694, 6.184], [9.537, 0.907, 11.956], [1.938, 1.7, 7.1], [7.77, 4.581, 5.777], [6.352, 8.117, 6.271], [4.83, 7.526, 6.127], [7.703, 5.24, 10.313], [5.973, 0.277, 10.838], [8.495, 3.356, 11.901], [3.028, 2.708, 6.398], [8.91, 8.79, 9.11], [9.017, 5.599, 9.424], [8.655, 2.882, 7.294], [9.13, 1.974, 9.669], [3.553, 8.861, 13.886], [4.712, 2.751, 12.29], [2.733, 1.793, 10.827], [8.56, 1.913, 11.176], [7.491, 9.409, 8.654], [9.236, 10.458, 5.568], [0.541, 7.594, 8.085], [9.938, 0.767, 13.514], [6.641, 9.567, 5.539], [3.904, 3.24, 8.746], [10.012, 4.357, 9.116], [6.705, 9.634, 10.015], [6.643, 8.289, 7.854], [3.051, 7.112, 9.709], [7.729, 4.771, 11.858], [3.348, 0.722, 13.269], [7.672, 0.173, 7.645], [1.084, 7.382, 12.38], [0.144, 10.117, 7.852], [0.609, 8.67, 5.684], [5.844, 3.1, 6.983], [0.024, 8.908, 8.933], [0.727, 7.261, 6.485], [7.322, 1.73, 5.459], [0.719, 6.303, 11.284], [2.275, 3.047, 13.229], [4.671, 4.162, 14.562], [1.306, 0.767, 5.927], [0.179, 10.134, 6.222], [4.594, 10.088, 13.578], [0.671, 2.4, 7.9], [8.549, 5.756, 12.889], [3.73, 6.478, 6.751], [7.495, 7.1, 5.725], [4.929, 0.971, 9.822], [7.357, 3.101, 6.366], [6.741, 1.881, 20.495], [1.295, 5.642, 20.067], [6.522, 7.184, 23.952], [0.135, 3.86, 20.251], [3.76, 7.155, 18.975], [7.67, 1.935, 24.379], [1.686, 0.454, 19.095], [7.996, 3.686, 22.566], [4.125, 1.948, 20.623], [4.072, 8.999, 20.702], [2.42, 5.431, 24.377], [0.022, 3.682, 22.374], [-0.017, 8.934, 24.332], [0.144, 0.027, 20.288], [8.157, 1.947, 19.001], [7.671, 8.933, 24.38], [5.511, 3.62, 20.238], [5.271, 3.687, 22.367], [2.822, 9.028, 18.953], [3.096, 1.842, 18.672], [0.163, 7.305, 20.157], [6.522, 3.684, 23.953], [2.426, 8.938, 24.376], [5.23, 8.936, 24.321], [3.862, 8.937, 22.846], [9.349, 3.769, 18.782], [9.114, 8.935, 22.857], [2.425, 1.935, 24.376], [6.921, 6.202, 15.292], [2.741, 3.684, 22.559], [6.6, 5.395, 20.646], [2.779, 5.591, 17.004], [2.93, 1.777, 16.652], [2.746, 7.185, 22.566], [4.215, 3.656, 18.552], [3.861, 1.936, 22.846], [6.525, 0.183, 23.953], [-0.019, 1.936, 24.334], [9.113, 1.936, 22.858], [1.275, 3.683, 23.956], [5.514, 0.178, 20.223], [9.341, 8.876, 20.683], [7.994, 7.188, 22.561], [5.225, 5.435, 24.324], [1.275, 7.184, 23.957], [5.272, 7.183, 22.365], [0.024, 7.187, 22.373], [4.11, 5.292, 20.682], [2.745, 0.187, 22.56], [6.882, 3.698, 18.713], [4.199, 0.121, 18.709], [1.28, 0.184, 23.958], [8.523, 8.956, 16.681], [5.379, 7.188, 20.245], [9.346, 0.235, 18.838], [9.657, 1.975, 20.668], [9.289, 6.952, 18.562], [-0.023, 5.439, 24.325], [6.666, 6.978, 18.679], [7.668, 5.437, 24.376], [3.859, 5.434, 22.848], [2.941, 5.235, 18.979], [5.229, 1.937, 24.32], [6.51, 8.939, 20.448], [9.327, 5.501, 20.726], [7.915, 5.406, 19.159], [6.817, 0.338, 18.393], [7.998, 0.184, 22.567], [0.024, 0.184, 22.377], [5.273, 0.184, 22.367], [-0.352, 7.861, 16.78], [9.109, 5.438, 22.852], [0.988, 8.053, 18.296], [9.924, 2.319, 15.877], [1.942, 9.246, 12.037], [0.786, -0.103, 13.583], [5.498, 10.468, 14.812], [0.492, 3.57, 16.387], [0.307, 0.881, 16.349], [3.132, 9.005, 16.876], [9.708, 6.201, 15.7], [8.366, 5.515, 14.744], [8.382, 1.974, 16.862], [8.367, 3.814, 15.085], [10.346, 2.293, 14.07], [2.849, 7.269, 15.54], [1.406, 8.862, 20.559], [7.95, 8.897, 18.881], [1.76, 3.316, 19.24], [2.17, 10.425, 15.561], [0.841, 4.848, 12.013], [8.706, 0.455, 14.488], [2.94, 3.807, 15.821], [7.27, 0.145, 16.061], [1.018, 8.386, 15.487]]}, "run_times": ["melt and quench of 2 cells with the learned potential PET-MAD, 64 runs (167 atoms): 3,238 to 5,527 s each on 4 vCPUs (AMD EPYC, Intel Xeon).", "r²SCAN relaxation, 128 runs (167 atoms): 131 to 953 s each on 16 vCPUs (AMD EPYC, Intel Xeon).", "HSE06 single point, 4 runs (167 atoms): 482 to 805 s each on 16 vCPUs (AMD EPYC, Intel Xeon)."]}